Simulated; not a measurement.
{"material": "amorphous SiO₂/largely crystalline HfO₂ with an oxide layer of 75% Lu and 25% Ho", "family": "dipole layers between amorphous silica and largely crystalline hafnia", "design": {"dopant": "Ho", "codopant": "Lu", "share": 75}, "added_cations_1e14_per_cm2": {"Ho": 1.81, "Lu": 5.44}, "method": "Learned potentials made this structure. NEP89 quenched the two films, and PET-MAD relaxed them, and then, with every mass set to 25 u, melted the middle of the stack at 5000 K, held it at 3200 K for 4.5 ps, cooled it to 1400 K in 9 ps and then to 100 K, and relaxed it. r²SCAN in our DFT code at 500 eV (PAW, Γ point, dipole correction) then relaxed it for up to 12 steps, towards 0.12 eV/Å. Atoms tagged 0 stayed where the potentials put them, and those tagged 2 moved as one body. The undoped stacks' and crystalline oxides' values were calculated beforehand in our DFT code, with the same PAW files. A threshold shift is the vacuum step of a blank, which is the same stack with a layer of HfO₂, less this stack's. The learned potential is poor for open 4f shells, so it melted Y in place of Ho, and only the DFT relaxation tells the two apart. There Ho is trivalent, with its 4f electrons held in the core, so their levels are left out of the gap.", "check_against_measurements": "This method missed its check: for six elements, differences between mean shifts were 0.32 V off, where 0.25 was allowed and predicting no change gives 0.44. That supports a large change's direction, and not its size. The other quantities are unchecked. No measured shift was compared for Ho. No measured shift was compared for Lu.", "limits": "There is no silicon channel, gate metal or fixed charge, and the layer was put at the interface by hand. The potentials have no explicit long-range electrostatics. PET-MAD's energies favour large dipoles more than r²SCAN's do, so it probably exaggerates differences between layers. The slab's free faces can set its gap. The melt's height is fixed by an assumed volume for each oxide, which the added thickness mostly repeats.", "note": "This is one small glass. Its step scatters from glass to glass by 0.6 to 1.2 V, depending on the layer, so only the mean of many is a prediction. A state's shares are as our DFT code divides it among the atoms, and another division would give other shares.", "caution": "Some of these results are doubtful; see the notes after them.", "zero_of_the_shifts": "The blank only adds HfO₂ to HfO₂, which should shift nothing, yet its vacuum step lies 0.26 ± 0.05 V from that of the stack with no layer, for an unknown cause. So the zero of these shifts is unsure by about that much, and those from the blank were mostly more negative than the measured ones. This layer's mean shift is negative from the blank and positive from the stack with no layer, so the calculation doesn't show which way it moves a threshold.", "threshold_shift_of_all_cells_V": {"mean": -0.136, "standard_error": 0.077, "cells": 128, "mean_from_the_stack_with_no_layer": 0.129}, "r2SCAN": {"vacuum_step_hafnia_less_silica_eV": -0.637, "slab_gap_eV": 4.05, "highest_filled_state_shares": {"O": 0.96, "Si": 0.0, "Hf": 0.04, "Lu": 0.0, "Ho": 0.0}, "lowest_empty_state_shares": {"O": 0.47, "Si": 0.01, "Hf": 0.43, "Lu": 0.08, "Ho": 0.01}, "threshold_shift_V": -1.366, "largest_force_left_eV_per_angstrom": 0.079, "dopants": {"Ho": {"effective_coordination_number": 5.89, "oxygen_bond_angstrom": 2.256, "share_of_its_oxygens_on_Si": 0.58, "share_of_its_oxygens_on_Hf": 0.67}, "Lu": {"effective_coordination_number": 5.4, "oxygen_bond_angstrom": 2.237, "share_of_its_oxygens_on_Si": 0.35, "share_of_its_oxygens_on_Hf": 0.73}}, "Si_O_Si_bridges": 39, "oxygens_on_one_Si": 17, "O_O_bonds": 0}, "structure_from_the_learned_potentials": {"cell_angstrom": [10.5, 10.5, 30.0], "elements": "O O Si O Si Si Si O O O O Si O O O O O O O Si O Si O Si O Si Si O O Si O Si O O O O O Si O O Si O Si Si O O Si O O O O Si Si O O O Si O Si O O O O O O O O Si O Si Si O Hf O O Hf O Hf O O Hf O Hf O O O O O Hf Hf O O Hf O O O O Hf O O Hf O O O O O O O Hf Hf O O O O Hf O Hf O Hf Hf O O Hf Hf Hf O O Hf O O Hf O Hf O O O O Hf O Hf O O O O Lu O O O O O Lu Lu O Lu O O Ho O Lu O Lu O Ho O", "tags": "01110001101101101001010101101101101111000100010111111011000110001001110122111111122221211221121121211211112212212122222112221121222221112211212111111111111111111111", "positions_angstrom": [[1.367, 3.552, 9.298], [0.807, 5.031, 11.376], [6.894, 4.857, 9.784], [3.508, 6.526, 13.037], [2.68, 0.043, 7.502], [1.785, 3.06, 7.801], [7.221, 2.867, 6.186], [4.959, 8.796, 13.38], [8.982, 9.195, 11.219], [1.906, 1.447, 7.734], [4.015, 3.3, 13.34], [3.738, 8.028, 12.639], [5.672, 4.278, 8.889], [6.586, 7.081, 16.775], [6.478, 9.656, 11.583], [3.459, 10.0, 8.848], [2.501, 1.667, 17.468], [0.466, 3.497, 6.876], [2.461, 7.602, 8.828], [3.923, 1.101, 18.104], [6.526, 1.433, 5.785], [2.455, 8.037, 15.268], [8.234, 2.994, 7.538], [7.754, 10.12, 10.727], [9.153, 5.465, 6.808], [7.231, 6.117, 12.158], [8.51, 2.61, 11.449], [6.089, 9.77, 7.019], [8.071, 1.162, 10.905], [6.527, 9.028, 13.058], [8.081, 5.749, 9.127], [0.073, 8.974, 11.15], [10.084, 2.762, 11.098], [5.876, 3.805, 6.399], [0.73, 0.289, 14.646], [0.384, 7.515, 11.813], [6.272, 5.93, 10.869], [0.982, 3.516, 10.828], [10.291, 7.312, 8.121], [7.688, 7.738, 7.597], [4.943, 3.433, 7.71], [8.76, 4.589, 15.894], [8.811, 6.591, 7.929], [9.366, 3.856, 6.656], [3.839, 0.305, 6.355], [3.665, 8.403, 11.048], [5.399, 0.698, 6.751], [2.259, 2.728, 11.421], [8.76, 6.035, 11.635], [5.974, 4.225, 15.673], [1.491, 3.081, 13.833], [10.288, 6.024, 12.157], [7.202, 0.51, 15.237], [5.242, 8.067, 8.809], [7.549, 3.646, 10.645], [5.862, 1.252, 14.802], [3.756, 8.474, 9.38], [8.5, 3.417, 5.267], [6.584, 8.789, 8.186], [7.472, 9.949, 13.972], [10.169, 5.462, 13.673], [1.533, 9.385, 7.206], [3.312, 3.668, 7.499], [7.314, 9.8, 9.235], [3.29, 4.119, 16.384], [0.505, 9.265, 9.599], [5.182, 1.82, 7.942], [1.637, 10.339, 13.432], [8.316, 2.726, 13.054], [2.698, 2.446, 12.946], [1.046, 8.33, 8.385], [7.198, 9.985, 16.478], [8.438, 9.647, 23.199], [4.94, 0.583, 24.726], [3.791, 1.19, 19.785], [1.6, 3.674, 17.534], [1.443, 9.752, 21.174], [2.955, 2.808, 20.703], [6.712, 8.731, 18.699], [0.886, 4.536, 15.909], [5.037, 4.004, 17.379], [10.185, 5.515, 22.918], [1.433, 4.396, 23.203], [3.188, 0.259, 22.914], [3.186, 5.507, 22.908], [2.865, 0.852, 13.148], [10.188, 0.264, 22.906], [10.21, 3.937, 18.841], [10.149, 2.833, 20.583], [6.687, 6.983, 24.3], [1.435, 0.581, 24.727], [0.115, 7.888, 19.957], [10.174, 6.148, 15.695], [1.433, 3.024, 24.677], [5.143, 2.027, 17.654], [1.502, 9.883, 18.794], [4.932, 3.025, 24.681], [6.694, 5.005, 20.374], [3.185, 2.981, 22.721], [4.726, 4.269, 20.973], [10.171, 9.946, 20.055], [8.434, 5.835, 24.733], [3.131, 7.829, 19.301], [1.697, 5.859, 18.629], [1.467, 4.345, 21.046], [1.294, 1.769, 20.495], [10.186, 8.238, 22.72], [6.686, 8.236, 22.716], [6.711, 8.293, 20.599], [10.187, 6.985, 24.305], [4.936, 5.834, 24.722], [5.388, 6.657, 20.508], [10.188, 2.988, 22.719], [8.575, 4.284, 21.028], [3.187, 6.98, 24.296], [3.186, 8.233, 22.712], [10.188, 1.732, 24.301], [6.688, 0.264, 22.909], [6.687, 1.73, 24.304], [3.167, 9.693, 20.168], [9.691, 9.513, 18.015], [8.438, 0.582, 24.727], [1.436, 9.647, 23.198], [3.187, 1.73, 24.305], [1.171, 7.853, 18.294], [4.61, 5.835, 18.207], [8.436, 8.277, 24.673], [3.515, 5.802, 19.811], [4.936, 8.275, 24.67], [8.438, 3.023, 24.675], [4.936, 4.392, 23.202], [6.687, 5.511, 22.911], [8.437, 4.399, 23.205], [3.884, 7.605, 15.781], [8.744, 7.509, 15.41], [7.915, 6.602, 20.089], [1.439, 8.275, 24.671], [4.938, 9.646, 23.198], [5.002, 9.431, 21.022], [8.105, 8.414, 17.207], [1.439, 5.834, 24.728], [3.206, 3.811, 18.979], [6.682, 2.985, 22.724], [1.62, 8.801, 16.416], [4.898, 7.985, 17.63], [4.079, 9.997, 18.038], [9.286, 1.398, 19.542], [1.494, 6.797, 14.957], [9.946, 6.795, 17.644], [7.103, 7.487, 13.052], [7.158, 5.978, 15.158], [9.928, 5.906, 19.886], [2.492, 8.87, 13.738], [6.088, 3.068, 13.879], [0.045, 2.384, 16.791], [6.876, 4.076, 18.615], [2.692, 4.95, 14.454], [6.828, 5.027, 13.254], [8.584, 2.902, 17.583], [8.313, 1.682, 15.653], [9.944, 3.048, 14.669], [8.424, 9.455, 21.003], [0.756, 0.32, 16.871], [0.849, 10.058, 12.059]]}, "structure_after_r2SCAN": {"cell_angstrom": [10.5, 10.5, 30.0], "elements": "O O Si O Si Si Si O O O O Si O O O O O O O Si O Si O Si O Si Si O O Si O Si O O O O O Si O O Si O Si Si O O Si O O O O Si Si O O O Si O Si O O O O O O O O Si O Si Si O Hf O O Hf O Hf O O Hf O Hf O O O O O Hf Hf O O Hf O O O O Hf O O Hf O O O O O O O Hf Hf O O O O Hf O Hf O Hf Hf O O Hf Hf Hf O O Hf O O Hf O Hf O O O O Hf O Hf O O O O Lu O O O O O Lu Lu O Lu O O Ho O Lu O Lu O Ho O", "tags": "01110001101101101001010101101101101111000100010111111011000110001001110122111111122221211221121121211211112212212122222112221121222221112211212111111111111111111111", "positions_angstrom": [[1.367, 3.552, 9.298], [0.774, 5.173, 11.288], [6.88, 4.886, 9.8], [3.542, 6.656, 13.122], [2.68, 0.043, 7.502], [1.785, 3.06, 7.801], [7.221, 2.867, 6.186], [4.95, 8.978, 13.365], [8.984, 9.283, 11.22], [1.906, 1.447, 7.734], [4.025, 3.422, 13.406], [3.749, 8.144, 12.662], [5.672, 4.278, 8.889], [6.636, 7.167, 16.84], [6.481, 9.866, 11.597], [3.459, 10.0, 8.848], [2.503, 1.79, 17.531], [0.466, 3.497, 6.876], [2.461, 7.602, 8.828], [3.93, 1.231, 18.16], [6.526, 1.433, 5.785], [2.468, 8.189, 15.289], [8.234, 2.994, 7.538], [7.77, 10.21, 10.704], [9.153, 5.465, 6.808], [7.221, 6.233, 12.152], [8.526, 2.67, 11.466], [6.089, 9.77, 7.019], [8.154, 1.247, 10.811], [6.524, 9.182, 13.05], [8.081, 5.749, 9.127], [0.075, 9.065, 11.167], [10.105, 2.878, 11.173], [5.876, 3.805, 6.399], [0.749, 0.436, 14.672], [0.391, 7.625, 11.853], [6.268, 5.985, 10.858], [0.989, 3.635, 10.833], [10.291, 7.312, 8.121], [7.688, 7.738, 7.597], [4.943, 3.433, 7.71], [8.797, 4.707, 15.902], [8.811, 6.591, 7.929], [9.366, 3.856, 6.656], [3.839, 0.305, 6.355], [3.675, 8.446, 11.047], [5.399, 0.698, 6.751], [2.292, 2.924, 11.458], [8.755, 6.156, 11.644], [6.006, 4.331, 15.707], [1.507, 3.229, 13.871], [10.289, 6.131, 12.159], [7.27, 0.603, 15.27], [5.242, 8.067, 8.809], [7.539, 3.7, 10.68], [5.932, 1.375, 14.876], [3.756, 8.474, 9.38], [8.5, 3.417, 5.267], [6.584, 8.789, 8.186], [7.495, 10.062, 13.977], [10.224, 5.565, 13.67], [1.533, 9.385, 7.206], [3.312, 3.668, 7.499], [7.314, 9.8, 9.235], [3.318, 4.25, 16.424], [0.505, 9.265, 9.599], [5.182, 1.82, 7.942], [1.629, 10.47, 13.439], [8.287, 2.764, 13.065], [2.705, 2.593, 12.98], [1.046, 8.33, 8.385], [7.273, 10.046, 16.482], [8.462, 9.754, 23.252], [4.964, 0.69, 24.78], [3.795, 1.33, 19.84], [1.629, 3.825, 17.576], [1.475, 9.853, 21.219], [2.973, 2.95, 20.755], [6.779, 8.836, 18.734], [0.925, 4.68, 15.938], [5.072, 4.133, 17.417], [10.209, 5.622, 22.971], [1.457, 4.503, 23.256], [3.212, 0.366, 22.968], [3.21, 5.613, 22.962], [2.846, 0.991, 13.135], [10.212, 0.371, 22.96], [10.238, 4.075, 18.88], [10.194, 2.975, 20.637], [6.711, 7.089, 24.353], [1.459, 0.688, 24.781], [0.135, 8.03, 19.969], [10.2, 6.274, 15.711], [1.457, 3.13, 24.73], [5.139, 2.163, 17.693], [1.539, 10.023, 18.832], [4.956, 3.132, 24.734], [6.733, 5.131, 20.438], [3.209, 3.088, 22.774], [4.748, 4.404, 21.02], [10.218, 10.09, 20.098], [8.458, 5.942, 24.787], [3.159, 7.963, 19.338], [1.708, 5.998, 18.667], [1.447, 4.462, 21.09], [1.316, 1.883, 20.594], [10.21, 8.345, 22.774], [6.71, 8.343, 22.77], [6.765, 8.438, 20.643], [10.211, 7.092, 24.359], [4.961, 5.94, 24.776], [5.434, 6.786, 20.5], [10.212, 3.095, 22.773], [8.6, 4.383, 21.086], [3.212, 7.087, 24.349], [3.211, 8.339, 22.765], [10.212, 1.838, 24.354], [6.712, 0.37, 22.963], [6.712, 1.836, 24.358], [3.205, 9.82, 20.223], [9.738, 9.657, 18.048], [8.462, 0.688, 24.78], [1.461, 9.753, 23.252], [3.211, 1.836, 24.358], [1.209, 8.004, 18.318], [4.612, 5.967, 18.205], [8.46, 8.384, 24.726], [3.563, 5.945, 19.828], [4.96, 8.381, 24.724], [8.463, 3.13, 24.728], [4.96, 4.498, 23.255], [6.712, 5.618, 22.964], [8.461, 4.505, 23.258], [3.9, 7.805, 15.825], [8.759, 7.615, 15.406], [7.976, 6.729, 20.202], [1.463, 8.382, 24.725], [4.962, 9.752, 23.252], [5.036, 9.55, 21.068], [8.176, 8.493, 17.254], [1.463, 5.941, 24.782], [3.224, 3.951, 19.027], [6.706, 3.091, 22.777], [1.615, 8.954, 16.425], [4.943, 8.117, 17.675], [4.116, 10.132, 18.099], [9.337, 1.557, 19.552], [1.527, 6.93, 14.989], [9.966, 6.956, 17.645], [7.062, 7.631, 12.985], [7.184, 6.086, 15.195], [10.008, 6.032, 19.982], [2.489, 9.004, 13.748], [6.102, 3.178, 13.904], [0.087, 2.533, 16.826], [6.898, 4.207, 18.672], [2.696, 5.068, 14.521], [6.843, 5.153, 13.268], [8.637, 2.997, 17.677], [8.404, 1.745, 15.7], [9.958, 3.146, 14.71], [8.466, 9.599, 21.05], [0.769, 0.462, 16.915], [0.841, 10.173, 12.062]]}, "notes_on_the_results": {"known_limit": "Where our DFT code holds a lanthanide's 4f shell in the core, it uses pslibrary's PAW files with an added f projector. That projector was set by agreement with VASP, so a repeat in VASP isn't wholly independent. "}, "run_times": ["melt and quench of 2 cells with the learned potential PET-MAD, 64 runs (164 atoms): 2,231 to 6,120 s each on 4 vCPUs (AMD EPYC, Intel Xeon).", "r²SCAN relaxation in our DFT code, 128 runs (164 atoms): 119 to 1,340 s each on 16 vCPUs (AMD EPYC, Intel Xeon).", "HSE06 single point in our DFT code, 4 runs (164 atoms): 562 to 1,025 s each on 16 vCPUs (AMD EPYC, Intel Xeon)."]}